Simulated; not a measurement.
{"formula": "BaLaAuSi3", "space_group": "Fmmm", "property": "Mössbauer parameters", "of": {"nucleus": "197Au"}, "method": {"name": "r²SCAN", "program": "dft", "known_error": "Those of linear gold(I) were 11 to 38% too small, and those of square-planar gold(III) up to 1.9 mm/s off, most of all where the measured one is near zero."}, "notes": ["Spin–orbit coupling is left out, which can move the gradients at and beside Au. In our tests it moved some heavy elements' by next to nothing, and Bi's in Bi₂Se₃ by over half.", "The line was fitted to shifts from −1.47 to +2.45 mm/s, so one outside that range may be further off."], "structure": {"cell": {"a": 8.388, "b": 9.402, "c": 14.698}, "sites": [["Ba", "8f", 0.25, 0.25, 0.25], ["La", "8h", 0, 0.2393, 0], ["Au", "8i", 0, 0, 0.336], ["Si", "8i", 0, 0, 0.1598], ["Si", "16n", 0.2456, 0, 0.0794]], "relaxed_in": "r²SCAN", "starting_structure": "a calculated one from the Open Quantum Materials Database"}, "values": {"sites": {"Au": {"isomer_shift_mm_per_s": null, "quadrupole_splitting_mm_per_s": 4.22, "Vzz_1e21_V_per_m2": 39.7, "asymmetry": 0.15, "Vzz_axis": "along b"}}}, "ground_state": {"method": "r²SCAN", "program": "dft", "energy_above_hull_meV_per_atom": 32, "magnetic_order": "none"}, "notes_on_the_results": {"notes": ["The parameters are for atoms at rest. Velocities are for the γ ray of 77.3 keV. The splitting has the sign of eQVzz, for the ground level's tabulated quadrupole moment Q of +547 mb (Stone, IAEA, INDC(NDS)-0833, 2021).", "At Au the isomer shift comes out as +4.10 mm/s.", "By Löwdin's projections in the DFT code, Au's d orbitals hold 9.58 electrons, and dxy + dx²−y² − (dxz + dyz)/2 − dz² is −0.06, with z along the axis of Vzz. These counts move charge from anions to cations, so they compare only between sites with like neighbours, and to about 0.03 electron. A positive imbalance makes Vzz more positive, but uneven p orbitals, which aren't counted, often outweigh it.", "The isomer shift is against a source in Pt, from the density at the nucleus by a straight line that is fitted to the measured shifts of 12 sites. It misses those by nearly a fifth of their range, so the shift isn't given as a value."]}, "run_times": {"this_property": ["r²SCAN single point with electric field gradients (12 atoms, 720 k-points): 2.2 min on 4 vCPUs (Intel Xeon).", "r²SCAN single point with electric field gradients on a coarser k-mesh as a check (12 atoms, 360 k-points): 78 s on 4 vCPUs (Intel Xeon).", "r²SCAN single point (12 atoms, 360 k-points): 13 s on 16 vCPUs (AMD EPYC).", "Together these used 18 vCPU-minutes."]}}